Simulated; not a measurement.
{"formula": "CaV2O6", "space_group": "C2/c", "property": "band gap", "method": {"name": "HSE06, without phonons or spin–orbit coupling, but for the values that name the coupling", "program": "dft"}, "notes": ["HSE06's band edges were sought on its k-mesh, at points where the ground state's bands lie at or near their edges, and where its own levels pointed to a narrower gap. So a place that symmetry doesn't fix is usually taken from those bands, and is only rough.", "Coordinates of k are in the reciprocal axes of the conventional cell."], "structure": {"cell": {"a": 10.572, "b": 9.799, "c": 5.902, "beta": 109.81}, "sites": [["Ca", "4e", 0, 0.1074, 0.25], ["V", "8f", 0.2011, 0.4204, 0.2384], ["O", "8f", 0.1311, 0.0672, 0.6533], ["O", "8f", 0.1397, 0.4968, 0.4537], ["O", "8f", 0.1551, 0.2601, 0.2099]], "relaxed_in": "r²SCAN", "starting_structure": "a calculated one from the Alexandria database"}, "values": {"band_gap_eV": 4.7, "gap_type": "indirect", "valence_top_at": "Γ", "conduction_bottom_at": "near k = (0.22, 0, 0.45)", "least_direct_gap_eV": 4.75, "least_direct_gap_at": "near k = (0.22, 0, 0.45)", "band_gap_with_spin_orbit_eV": 4.7}, "ground_state": {"method": "r²SCAN", "program": "dft", "energy_above_hull_meV_per_atom": 7, "band_gap_eV": 3.52, "magnetic_order": "none"}, "notes_on_the_results": {"notes": ["Spin–orbit coupling doesn't change the gap in r²SCAN on this structure, and so is taken not to change HSE06's.", "The remaining notes are on the crystal's structure and ground state.", "The crystal lies 7 meV per atom above another structure of this formula, one from the Materials Project in space group C2/m."], "on_the_method": {"known_error": "In our tests on 35 oxides of early transition metals to which it gave over 4 eV, HSE06's gap was always wider than the measured one, mostly an edge of absorption, by 1.0 eV on average."}}, "run_times": {"this_property": ["HSE06 single point with band energies (18 atoms, 18 k-points, bands at 6 k-points): 17 s on 16 vCPUs (AMD EPYC).", "r²SCAN+SOC single point with band energies (18 atoms, 36 k-points, with a search for the band edges over many further k-points): 10 s on 16 vCPUs (AMD EPYC).", "Together these used 7.2 vCPU-minutes.", "Of these, the runs added for a study of the band edges with spin–orbit coupling (methods run: r²SCAN+SOC) used 2.7 vCPU-minutes.", "A calculation may also rest on runs that weren't added for it."]}}